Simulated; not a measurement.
{"formula": "Tl3Cu3Ta2S8", "space_group": "C2", "property": "electric field gradients and quadrupole couplings", "method": {"name": "r²SCAN+rVV10", "program": "dft", "known_error": "In our tests on 74 crystals, 83 quadrupole couplings of various elements lay typically 10% from the measured ones, and within 25% four times in five, though small ones can be far off."}, "notes": ["The gradients are for atoms at rest. Vzz is the tensor's principal value of largest size. A coupling is the size of eQVzz/h, for the isotope's tabulated quadrupole moment Q (Stone, IAEA, INDC(NDS)-0833, 2021). A site's number counts its element's sites in the structure's order.", "Spin–orbit coupling is left out, which can move the gradients at and beside Tl and Ta. In our tests it moved some heavy elements' by next to nothing, and Bi's in Bi₂Se₃ by over half.", "We haven't compared a gradient at Tl1 and Tl2 with measurement, so the known error doesn't cover it.", "The remaining notes are on the crystal's structure and ground state.", "A crystal with this formula and space group has been made, but this one began from another, predicted structure, and needn't have the same arrangement of atoms.", "r²SCAN+rVV10 puts Cu's and Ag's filled d levels too high, so such a compound's gap is typically 0.6 to 1.1 eV too narrow, and can close.", "With spin–orbit coupling a gap in r²SCAN+rVV10 is usually too narrow, so it needn't be nearer the real one than the gap without."], "caution": "Some of these results are doubtful; see the notes after them.", "values": {"sites": {"Tl1": {"Vzz_1e21_V_per_m2": -8.4, "asymmetry": 0.56}, "Tl2": {"Vzz_1e21_V_per_m2": -9.83, "asymmetry": 0.41}, "Cu1": {"Vzz_1e21_V_per_m2": -1.3, "asymmetry": 0.9, "Vzz_axis": "at 45° to its shortest bond (to S)", "isotope": "63Cu", "quadrupole_coupling_size_MHz": 6.91, "highest_NQR_line_MHz": 3.89}, "Cu2": {"Vzz_1e21_V_per_m2": -1.55, "asymmetry": 0.53, "Vzz_axis": "at 40° to its shortest bond (to S)", "isotope": "63Cu", "quadrupole_coupling_size_MHz": 8.24, "highest_NQR_line_MHz": 4.31}, "Ta": {"Vzz_1e21_V_per_m2": -11.6, "asymmetry": 0.91, "isotope": "181Ta", "quadrupole_coupling_size_MHz": 892, "highest_NQR_line_MHz": 174}, "S1": {"Vzz_1e21_V_per_m2": 3.87, "asymmetry": 0.56, "isotope": "33S", "quadrupole_coupling_size_MHz": 6.49, "highest_NQR_line_MHz": 3.41}, "S2": {"Vzz_1e21_V_per_m2": 4.22, "asymmetry": 0.49, "isotope": "33S", "quadrupole_coupling_size_MHz": 7.08, "highest_NQR_line_MHz": 3.68}, "S3": {"Vzz_1e21_V_per_m2": 3.77, "asymmetry": 0.63, "isotope": "33S", "quadrupole_coupling_size_MHz": 6.33, "highest_NQR_line_MHz": 3.37}, "S4": {"Vzz_1e21_V_per_m2": 4.34, "asymmetry": 0.51, "isotope": "33S", "quadrupole_coupling_size_MHz": 7.29, "highest_NQR_line_MHz": 3.8}}}, "structure": {"cell": {"a": 19.234, "b": 5.514, "c": 7.237, "beta": 96.32}, "sites": [["Tl", "2a", 0, 0, 0], ["Tl", "4c", 0.1785, 0.5091, 0.2071], ["Cu", "2b", 0, 0.747, 0.5], ["Cu", "4c", 0.1263, 0.2452, 0.6808], ["Ta", "4c", 0.1317, 0.745, 0.6911], ["S", "4c", 0.0383, 0.5094, 0.7564], ["S", "4c", 0.0945, -0.0202, 0.436], ["S", "4c", 0.1663, 0.0016, 0.9319], ["S", "4c", 0.2191, 0.4918, 0.6293]], "relaxed_in": "r²SCAN+rVV10", "starting_structure": "a calculated one from the Alexandria database"}, "ground_state": {"method": "r²SCAN+rVV10", "program": "dft", "energy_above_hull_meV_per_atom": 0, "magnetic_order": "none"}, "notes_on_the_results": {"notes": ["By Löwdin's projections, Cu1's d orbitals hold 9.71 electrons, and dxy + dx²−y² − (dxz + dyz)/2 − dz² is +0.03, with z along the axis of Vzz; Cu2's d orbitals hold 9.72 electrons, and dxy + dx²−y² − (dxz + dyz)/2 − dz² is +0.03, with z along the axis of Vzz. These counts move charge from anions to cations, so they compare only between sites with like neighbours, and to about 0.03 electron. A positive imbalance makes Vzz more positive, but uneven p orbitals, which aren't counted, often outweigh it.", "Where the asymmetry is near 1, Vzz's sign and axis say little.", "The remaining notes are on the crystal's structure and ground state.", "The crystal's relaxation moved far from the starting structure."]}, "run_times": {"this_property": ["r²SCAN+rVV10 single point with electric field gradients (16 atoms, 135 k-points): 30 s on 16 vCPUs (Intel Xeon).", "r²SCAN+rVV10 single point (16 atoms, 135 k-points): 43 s on 16 vCPUs (Intel Xeon).", "Together these used 19 vCPU-minutes."]}}